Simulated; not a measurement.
{"formula": "Ba6RhAu2O", "space_group": "P2_1/c", "property": "Bader charges", "method": {"name": "r²SCAN, with Bader's analysis of the density", "program": "our DFT code", "known_error": "In our tests on over 100 crystals, our DFT code's and VASP's mean charges of an element differed by 0.01 e in the median, and by about 0.3 e at most, in perchlorates, where our DFT code's match a calculation with all the electrons."}, "notes": ["A Bader charge is not an oxidation state: in a salt it's usually smaller, and in an alloy it also counts how the atoms share the space.", "Our own script averages the atoms' charges, and gives any maximum of the density on a bond between two like atoms of a non-metal or metalloid to those atoms.", "Electrons between the atoms, as in an electride, count as an atom's unless the density has a maximum there.", "The values leave out spin–orbit coupling."], "values": {"mean_charges_e": {"Ba": 1.08, "Rh": -1.71, "Au": -1.63, "O": -1.5}, "mean_basin_volumes_Å3": {"Ba": 32.5, "Rh": 37.5, "Au": 46.8, "O": 18.3}}, "structure": {"cell": {"a": 7.559, "b": 8.278, "c": 13.34, "beta": 124.35}, "sites": [["Ba", "4e", 0.1447, 0.1789, 0.4467], ["Ba", "4e", 0.2678, 0.6939, 0.4424], ["Ba", "4e", 0.3754, 0.0297, 0.2628], ["Rh", "2a", 0, 0, 0], ["Au", "4e", 0.2081, 0.0961, 0.7484], ["O", "2d", 0.5, 0, 0.5]], "relaxed_in": "r²SCAN", "starting_structure": "a calculated one from the Alexandria database"}, "ground_state": {"method": "r²SCAN", "program": "our DFT code", "energy_above_hull_meV_per_atom": 65, "magnetic_order": "none"}, "run_times": {"this_property": ["Our DFT code, r²SCAN single point with Bader charges (20 atoms, 140 k-points): 71 s on 16 vCPUs (Intel Xeon)."]}}